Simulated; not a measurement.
{"material": "HfO2 with Sb on 18.8% of the cation sites and compensating vacancies on 4.69% of the O sites, stress-free", "wanted": "its permittivity, stiffness and piezoelectric constants", "series": ["HfO2 with 6 X on cation sites and 3 anion vacancies, in a cell of 32 formula units, stress-free: the element X changes", "Fluorite oxides with 6 Sb on cation sites and 3 anion vacancies, in a cell of 32 formula units, stress-free: the host changes", "HfO2 with 2n Sb on cation sites and n anion vacancies, in a cell of 32 formula units, stress-free: the number n changes"], "method": "Plane-wave PAW DFT in our DFT code, at 0 K, in a neutral periodic cell of 32 formula units, Hf26Sb6O61, with a smooth cutoff centred at 570 eV (510 in HSE06). Structures were searched with the learned potential PET-MAD, and relaxed on the forces of r²SCAN+rVV10. The cations are in one fixed quasi-random arrangement. Vacancies and guest anions are on the lowest sites that a search of each stress-free phase found. The search for the tetragonal phase leans against forms in which Hf and Zr lose their eighth bond, so such a form can lie lower. The cell's edges are relaxed and its angles held, but for the monoclinic one. Values in r²SCAN, PBEsol, LDA and HSE06 are each relaxed again in that functional, on its own lattice. Gaps are between the last filled and the first empty level on four k-points that include Γ, after a search for lower electronic states. Optical permittivities and Born charges are by perturbation theory, on k-points that our DFT code refines. The ions' harmonic response, the stiffness and the Berry phases are by finite differences on the k-point (¼, ¼, ¼), and in HSE06 on those four points.", "definitions": "Permittivities are relative and at fixed strain, stiffnesses are at fixed field, and piezoelectric constants are the proper ones. All are those of one domain, with no part from moving walls, hopping defects or a change of phase. Axes 1, 2 and 3 are x, y and z, which lie along or near each cell's a, b and c. In the polar phase a is the long axis, and c points along the polarisation as counted from the fluorite structure. The tetragonal phase has a cell like the fluorite's, and its fourfold axis is that of its largest shift, which is usually a. d33f is along c, with the plane across it clamped. A mean is a third of the trace. The effective polar frequency is that at which one vibration with all the Born charges' strength would give the ions' part of the permittivity. The shifts are means along axis 3, for a field or a strain along it, and linearity is tested only there. Coordinations are Hoppe's effective ones.", "known_errors": ["Mean errors of r²SCAN+rVV10 against measurements at room temperature, with marks that were set beforehand: monoclinic and polar fluorites' static permittivity, 17% on 4 values (mark 25%); bulk yttria-stabilised zirconia's static permittivity, 21% on 4 values (mark 20%) and 44% on 1 change with doping, which misses; doped tetragonal and cubic films' static permittivity, 41% on 6 values (mark 25%), which misses; yttria-stabilised zirconia's optical permittivity, 9% on 1 value (mark 10%).", "For HfO2 and its alloys alone, the sizes were off by these amounts: static permittivity −31 to +145% (8 values).", "For ZrO2 and its alloys alone, the sizes were off by these amounts: static permittivity −11 to +27% (6 values); optical permittivity +9% (1 value).", "Laboratories differ by up to about half on these permittivities. Stiffnesses, piezoelectric constants, strained films and uncompensated vacancies weren't checked against measurements.", "Against denser k-meshes, in one or two doped cells, the semilocal permittivities, stiffnesses and e33 moved by 0.2% at most, and the shears' e by under 2%, but the one k-point splits tetragonal HfO2's two equal principal values by up to 6%.", "In 16 polar cells VASP, along our DFT code's patterns of shifts, differed on average by 2.9% in the ions' part of ε33, 3.7% in e33 and 0.6% in C33.", "In 3 doped hafnias, the standard deviation between two or three quasi-random arrangements was 0 to 2% in the monoclinic phase's mean static permittivity, 1 to 5% in the polar one's, 18 to 39% in the tetragonal one's and 7 to 43% in e33.", "In 5 doped zirconias, the standard deviation between two or three quasi-random arrangements was 0 to 1% in the monoclinic phase's mean static permittivity, 1 to 10% in the polar one's, 2 to 7% in the tetragonal one's and 3 to 32% in e33."], "doubts": ["Some of these results are doubtful; see the notes after them."], "phases": {"polar orthorhombic (Pca2₁)": {"mean_static_permittivity": {"r²SCAN+rVV10": 23.8, "r²SCAN": 24.6, "PBEsol": 25.6, "LDA": 24.1, "HSE06": 23.9}, "static_permittivity_11_22_33": {"r²SCAN+rVV10": [21.4, 24.7, 25.4], "r²SCAN": [22.0, 25.8, 26.2], "PBEsol": [23.0, 26.7, 27.2], "LDA": [21.9, 25.3, 25.2], "HSE06": [21.7, 24.7, 25.2]}, "mean_optical_permittivity": {"r²SCAN+rVV10": 5.03, "r²SCAN": 4.97, "PBEsol": 5.5, "LDA": 5.55, "HSE06": 4.65}, "e33_C_per_m2": {"r²SCAN+rVV10": -1.17, "r²SCAN": -1.07, "PBEsol": -1.18, "LDA": -1.08, "HSE06": -0.91}, "e31_C_per_m2": {"r²SCAN+rVV10": -1.92, "r²SCAN": -2.11, "PBEsol": -1.93, "LDA": -1.43, "HSE06": -2.03}, "e32_C_per_m2": {"r²SCAN+rVV10": -1.39, "r²SCAN": -1.44, "PBEsol": -1.46, "LDA": -1.25, "HSE06": -1.15}, "e15_C_per_m2": {"r²SCAN+rVV10": -0.54, "r²SCAN": -0.53, "PBEsol": -0.54, "LDA": -0.36, "HSE06": -0.55}, "e24_C_per_m2": {"r²SCAN+rVV10": 0.39, "r²SCAN": 0.32, "PBEsol": 0.42, "LDA": 0.47, "HSE06": 0.26}, "d33_pm_per_V": {"r²SCAN+rVV10": -2.2, "r²SCAN": -1.7, "PBEsol": -2.3, "LDA": -1.7, "HSE06": -1.1}, "d31_pm_per_V": {"r²SCAN+rVV10": -6.3, "r²SCAN": -7.4, "PBEsol": -6.8, "LDA": -3.3, "HSE06": -7.6}, "d32_pm_per_V": {"r²SCAN+rVV10": -2.8, "r²SCAN": -3.7, "PBEsol": -3.6, "LDA": -2.4, "HSE06": -1.5}, "d15_pm_per_V": {"r²SCAN+rVV10": -11.1, "r²SCAN": -12.7, "PBEsol": -13.3, "LDA": -5.6, "HSE06": -11.2}, "d24_pm_per_V": {"r²SCAN+rVV10": 4.6, "r²SCAN": 4.1, "PBEsol": 5.4, "LDA": 5.7, "HSE06": 3.1}, "d33f_pm_per_V": {"r²SCAN+rVV10": -4.5, "r²SCAN": -4.26, "PBEsol": -4.95, "LDA": -3.53, "HSE06": -3.1}, "C11_C22_C33_GPa": {"r²SCAN+rVV10": [280, 301, 313], "r²SCAN": [251, 277, 302], "PBEsol": [269, 288, 300], "LDA": [315, 316, 323], "HSE06": [241, 284, 306]}, "C23_C13_C12_GPa": {"r²SCAN+rVV10": [105, 77, 103], "r²SCAN": [93, 64, 90], "PBEsol": [101, 76, 98], "LDA": [117, 100, 123], "HSE06": [97, 61, 92]}, "C44_C55_C66_GPa": {"r²SCAN+rVV10": [82, 52, 100], "r²SCAN": [79, 44, 94], "PBEsol": [76, 44, 94], "LDA": [80, 64, 103], "HSE06": [79, 49, 93]}, "Hill_bulk_and_shear_moduli_GPa": {"r²SCAN+rVV10": [159, 84], "r²SCAN": [144, 78], "PBEsol": [152, 77], "LDA": [181, 89], "HSE06": [146, 80]}, "gap_eV": {"r²SCAN+rVV10": 2.8, "r²SCAN": 2.89, "PBEsol": 2.39, "LDA": 2.33, "HSE06": 3.6}, "lattice_constants_A": {"r²SCAN+rVV10": [5.312, 5.064, 5.104], "r²SCAN": [5.339, 5.082, 5.124], "PBEsol": [5.308, 5.065, 5.104], "LDA": [5.254, 5.023, 5.057], "HSE06": [5.341, 5.086, 5.129]}, "what_explains_them_in_r²SCAN+rVV10": {"volume_per_cation_site_A3": 34.32, "density_g_per_cm3": 9.596, "by_element": {"Sb": {"coordination": 4.3, "bond_A": 2.122, "bader_charge_e": 1.99, "mean_born_charge_e": 4.28, "shift_against_O_pm_per_MV_per_cm": 0.92, "shift_against_O_pm_per_percent_of_strain": -1.73}, "Hf": {"coordination": 6.4, "bond_A": 2.121, "bader_charge_e": 2.72, "mean_born_charge_e": 5.25, "shift_against_O_pm_per_MV_per_cm": 0.84, "shift_against_O_pm_per_percent_of_strain": -0.85}, "O": {"coordination": 3.2, "bond_A": 2.122, "bader_charge_e": -1.36, "mean_born_charge_e": -2.66}}, "largest_shear_stress_that_the_held_shape_leaves_GPa": 1.2, "anions'_mean_polar_shift_A": 0.237, "vacancies'_and_guest_anions'_sites": [{"what": "anion vacancy", "bonded_sites": ["Hf", "Sb", "Sb"], "nearest_dopant_A": 2.0, "nearest_vacancy_A": 5.3}, {"what": "anion vacancy", "bonded_sites": ["Hf", "Hf", "Sb", "Sb"], "nearest_dopant_A": 2.1, "nearest_vacancy_A": 5.3}, {"what": "anion vacancy", "bonded_sites": ["Hf", "Hf", "Sb"], "nearest_dopant_A": 2.0, "nearest_vacancy_A": 5.3}], "effective_polar_frequency_per_cm": 286, "ions'_part_of_the_permittivity_33": {"linear": 20.4, "between fields of ±1 MV/cm": 20.4}, "with_the_ions_clamped": {"e33_C_per_m2": 0.64, "C33_GPa": 402}, "ions'_part_of_e33_C_per_m2": {"linear": -1.8, "between strains of ±0.5%": -1.82}}}, "tetragonal (P4₂/nmc)": {"mean_static_permittivity": {"r²SCAN+rVV10": 28.7, "r²SCAN": 29.0, "PBEsol": 30.5, "LDA": 29.5, "HSE06": 27.0}, "static_permittivity's_principal_values": {"r²SCAN+rVV10": [22.7, 30.2, 33.1], "r²SCAN": [23.0, 30.8, 33.3], "PBEsol": [24.7, 32.4, 34.4], "LDA": [24.1, 31.4, 32.8], "HSE06": [22.3, 28.6, 30.2]}, "mean_optical_permittivity": {"r²SCAN+rVV10": 4.99, "r²SCAN": 4.95, "PBEsol": 5.47, "LDA": 5.51, "HSE06": 4.64}, "Hill_bulk_and_shear_moduli_GPa": {"r²SCAN+rVV10": [176, 73]}, "gap_eV": {"r²SCAN+rVV10": 3.54, "r²SCAN": 3.63, "PBEsol": 3.1, "LDA": 3.04, "HSE06": 4.37}, "lattice_constants_A": {"r²SCAN+rVV10": [5.119, 5.21, 5.111], "r²SCAN": [5.133, 5.232, 5.128], "PBEsol": [5.117, 5.201, 5.111], "LDA": [5.074, 5.145, 5.066], "HSE06": [5.135, 5.227, 5.131]}, "share_of_Hf_and_Zr_with_eight_bonds_of_those_that_vacancies_allow": {"r²SCAN+rVV10": 0.43, "r²SCAN": 0.43, "PBEsol": 0.43, "LDA": 0.49, "HSE06": 0.43}, "what_explains_them_in_r²SCAN+rVV10": {"volume_per_cation_site_A3": 34.07, "density_g_per_cm3": 9.666, "by_element": {"Sb": {"coordination": 3.8, "bond_A": 2.084, "bader_charge_e": 2.0, "mean_born_charge_e": 4.23, "shift_against_O_pm_per_MV_per_cm": 1.0}, "Hf": {"coordination": 6.4, "bond_A": 2.127, "bader_charge_e": 2.73, "mean_born_charge_e": 5.27, "shift_against_O_pm_per_MV_per_cm": 1.05}, "O": {"coordination": 3.1, "bond_A": 2.124, "bader_charge_e": -1.36, "mean_born_charge_e": -2.66}}, "largest_shear_stress_that_the_held_shape_leaves_GPa": 1.5, "anions'_mean_tetragonal_shift_along_a_b_c_A": [0.03, 0.31, 0.07], "vacancies'_and_guest_anions'_sites": [{"what": "anion vacancy", "bonded_sites": ["Hf", "Sb", "Sb", "Sb"], "nearest_dopant_A": 2.1, "nearest_vacancy_A": 3.3}, {"what": "anion vacancy", "bonded_sites": ["Hf", "Hf", "Sb", "Sb"], "nearest_dopant_A": 2.1, "nearest_vacancy_A": 3.3}, {"what": "anion vacancy", "bonded_sites": ["Hf", "Hf", "Hf", "Sb"], "nearest_dopant_A": 2.1, "nearest_vacancy_A": 6.5}], "effective_polar_frequency_per_cm": 255, "ions'_part_of_the_permittivity_33": {"linear": 25.4, "between fields of ±1 MV/cm": 25.5}}}, "monoclinic (P2₁/c)": {"mean_static_permittivity": {"r²SCAN+rVV10": 20.6, "r²SCAN": 21.1, "PBEsol": 21.7, "LDA": 20.4, "HSE06": 20.2}, "static_permittivity's_principal_values": {"r²SCAN+rVV10": [17.5, 20.6, 23.7], "r²SCAN": [17.9, 21.1, 24.3], "PBEsol": [18.2, 21.7, 25.1], "LDA": [17.3, 20.5, 23.3], "HSE06": [17.2, 20.1, 23.4]}, "mean_optical_permittivity": {"r²SCAN+rVV10": 4.87, "r²SCAN": 4.82, "PBEsol": 5.32, "LDA": 5.36, "HSE06": 4.5}, "Hill_bulk_and_shear_moduli_GPa": {"r²SCAN+rVV10": [175, 77]}, "gap_eV": {"r²SCAN+rVV10": 2.13, "r²SCAN": 2.27, "PBEsol": 1.8, "LDA": 1.69, "HSE06": 3.01}, "lattice_constants_A": {"r²SCAN+rVV10": [5.384, 5.181, 5.143], "r²SCAN": [5.406, 5.203, 5.15], "PBEsol": [5.378, 5.182, 5.153], "LDA": [5.324, 5.133, 5.117], "HSE06": [5.405, 5.214, 5.149]}, "what_explains_them_in_r²SCAN+rVV10": {"angles_deg": [90.0, 90.0, 98.2], "volume_per_cation_site_A3": 35.5, "density_g_per_cm3": 9.278, "by_element": {"Sb": {"coordination": 4.0, "bond_A": 2.088, "bader_charge_e": 1.98, "mean_born_charge_e": 4.1, "shift_against_O_pm_per_MV_per_cm": 0.6}, "Hf": {"coordination": 6.5, "bond_A": 2.12, "bader_charge_e": 2.72, "mean_born_charge_e": 5.24, "shift_against_O_pm_per_MV_per_cm": 0.62}, "O": {"coordination": 3.2, "bond_A": 2.119, "bader_charge_e": -1.36, "mean_born_charge_e": -2.64}}, "largest_shear_stress_that_the_held_shape_leaves_GPa": 1.4, "vacancies'_and_guest_anions'_sites": [{"what": "anion vacancy", "bonded_sites": ["Hf", "Sb", "Sb"], "nearest_dopant_A": 2.0, "nearest_vacancy_A": 3.0}, {"what": "anion vacancy", "bonded_sites": ["Hf", "Hf", "Sb", "Sb"], "nearest_dopant_A": 2.2, "nearest_vacancy_A": 2.7}, {"what": "anion vacancy", "bonded_sites": ["Hf", "Hf", "Sb", "Sb"], "nearest_dopant_A": 2.2, "nearest_vacancy_A": 2.7}], "effective_polar_frequency_per_cm": 309, "ions'_part_of_the_permittivity_33": {"linear": 15.5, "between fields of ±1 MV/cm": 15.5}}}}, "changes": {"from": "HfO2, stress-free", "the polar phase's mean static permittivity": {"r²SCAN+rVV10": 2.9, "r²SCAN": 3.0, "PBEsol": 3.3, "LDA": 3.0, "HSE06": 3.1, "methods_agree_on_the_sign": "yes"}, "the polar phase's e33, in C/m²": {"r²SCAN+rVV10": 0.23, "r²SCAN": 0.2, "PBEsol": 0.16, "LDA": 0.39, "HSE06": 0.39, "methods_agree_on_the_sign": "yes"}, "the polar phase's d33 with its plane clamped, in pm/V": {"r²SCAN+rVV10": -1.08, "r²SCAN": -1.16, "PBEsol": -1.53, "LDA": 0.11, "HSE06": 0.01, "methods_agree_on_the_sign": "no"}, "the tetragonal phase's mean static permittivity": {"r²SCAN+rVV10": -50.9, "r²SCAN": -93.1, "PBEsol": -54.9, "LDA": -26.7, "HSE06": -54.3, "methods_agree_on_the_sign": "yes"}, "the monoclinic phase's mean static permittivity": {"r²SCAN+rVV10": 3.3, "r²SCAN": 3.5, "PBEsol": 3.5, "LDA": 2.9, "HSE06": 3.2, "methods_agree_on_the_sign": "yes"}}, "r²SCAN+rVV10_structure_of_the_polar_phase": {"cell_A": [[10.624, 0.0, 0.0], [0.0, 10.127, 0.0], [0.0, 0.0, 10.208]], "fractional_positions": {"Sb": "0.9836 0.0095 0.9935; 0.7700 0.4935 0.7468; 0.5187 0.7391 0.7398; 0.4743 0.4948 0.4734; 0.5189 0.2482 0.2561; 0.2726 0.4893 0.7408", "Hf": "0.9851 0.9926 0.5020; 0.0028 0.7536 0.7369; 0.0196 0.7613 0.2468; 0.9904 0.4879 0.9987; 0.9801 0.4932 0.4992; 0.0142 0.2568 0.7503; 0.0141 0.2533 0.2479; 0.7599 0.9890 0.7566; 0.7671 0.9925 0.2548; 0.7373 0.7721 0.0123; 0.7343 0.7661 0.4982; 0.7771 0.5078 0.2356; 0.7298 0.2624 0.0016; 0.7339 0.2501 0.5119; 0.4855 0.9902 0.0009; 0.4839 0.9904 0.5070; 0.5198 0.7631 0.2519; 0.4840 0.4879 0.0099; 0.5129 0.2575 0.7553; 0.2673 0.9798 0.7547; 0.2691 0.9926 0.2553; 0.2424 0.7631 0.0155; 0.2310 0.7607 0.4982; 0.2558 0.4949 0.2419; 0.2368 0.2541 0.0022; 0.2275 0.2528 0.5041", "O": "0.8510 0.8256 0.8570; 0.8827 0.8636 0.6203; 0.8653 0.8614 0.3768; 0.8741 0.8462 0.1344; 0.9685 0.5794 0.8181; 0.8263 0.6064 0.5769; 0.9364 0.5972 0.3206; 0.8247 0.5935 0.0573; 0.8598 0.3546 0.8781; 0.8865 0.3650 0.6312; 0.8259 0.3801 0.3860; 0.8882 0.3585 0.1299; 0.9234 0.0918 0.8197; 0.8218 0.0972 0.5805; 0.9307 0.0961 0.3289; 0.8218 0.0928 0.0760; 0.6357 0.9142 0.8974; 0.6380 0.9058 0.6218; 0.6155 0.8939 0.3790; 0.6332 0.8963 0.1372; 0.5692 0.6667 0.5602; 0.6825 0.6577 0.3215; 0.5746 0.6612 0.0636; 0.5988 0.3753 0.8957; 0.6491 0.3753 0.6457; 0.6405 0.4028 0.1342; 0.6793 0.1580 0.8282; 0.5616 0.1615 0.5706; 0.6880 0.1562 0.3330; 0.5706 0.1568 0.0875; 0.3676 0.8600 0.8894; 0.3842 0.8460 0.6339; 0.3670 0.8529 0.3807; 0.3911 0.8556 0.1314; 0.4450 0.5714 0.8123; 0.3286 0.5930 0.5581; 0.4323 0.5900 0.2989; 0.3177 0.5884 0.0618; 0.3593 0.3504 0.8784; 0.3720 0.3492 0.6343; 0.3263 0.3809 0.3867; 0.3805 0.3540 0.1280; 0.4317 0.0880 0.8249; 0.3159 0.0826 0.5747; 0.4347 0.0815 0.3251; 0.3191 0.0886 0.0791; 0.1412 0.8205 0.8537; 0.1305 0.8958 0.6232; 0.1142 0.8931 0.3777; 0.1488 0.8828 0.1375; 0.0749 0.6543 0.5719; 0.1827 0.6583 0.3258; 0.0761 0.6514 0.0776; 0.1042 0.3648 0.8871; 0.1294 0.3870 0.6242; 0.0889 0.3842 0.3760; 0.1355 0.3899 0.1264; 0.1736 0.1331 0.8332; 0.0659 0.1563 0.5763; 0.1828 0.1564 0.3251; 0.0704 0.1603 0.0801"}}, "notes_on_the_results": {"doubts": ["In every method the tetragonal cell has distorted with the cell's own period, and only 43 to 49% of the Hf and Zr that could have eight bonds keep them. That can halve its permittivity."]}, "run_times": ["one phase's search with PET-MAD, and its r²SCAN+rVV10 relaxations in our DFT code, 6 runs (93 atoms): 784 to 5,801 s each on 8 vCPUs (AMD EPYC).", "r²SCAN+rVV10 relaxations and responses to fields and strains, for 3 phases, in our DFT code (93 atoms): 5,130 s on 16 vCPUs (AMD EPYC).", "the phases relaxed again in r²SCAN, in our DFT code, with steps from PET-MAD (93 atoms): 312 s on 8 vCPUs (AMD EPYC).", "r²SCAN relaxations and responses to fields and strains, for 3 phases, in our DFT code (93 atoms): 3,458 s on 16 vCPUs (AMD EPYC).", "the phases relaxed again in PBEsol, in our DFT code, with steps from PET-MAD (93 atoms): 258 s on 8 vCPUs (AMD EPYC).", "PBEsol relaxations and responses to fields and strains, for 3 phases, in our DFT code (93 atoms): 2,009 s on 16 vCPUs (AMD EPYC).", "the phases relaxed again in LDA, in our DFT code, with steps from PET-MAD (93 atoms): 260 s on 8 vCPUs (AMD EPYC).", "LDA relaxations and responses to fields and strains, for 3 phases, in our DFT code (93 atoms): 1,724 s on 16 vCPUs (AMD EPYC).", "HSE06 relaxations and responses to fields and strains, for 3 phases, in our DFT code (93 atoms): 557 s on one H200."]}